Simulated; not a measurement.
{"formula": "RbNa2PdO2", "space_group": "Pnnm", "property": "relaxed structure and formation energy", "method": {"name": "r²SCAN", "program": "dft", "known_error": "On oxides and halides in our tests, it missed measured formation enthalpies by 0.07 eV per atom and volumes by 1% on average. Its competing phases and elements may have used any of our builds. Put on one zero, their energies agreed within 0.13 meV per atom in nine of ten, but about one magnetic run in fifty ended in another state."}, "notes": ["A learned potential took the relaxation's first steps, and DFT finished it. No distortion of lower symmetry was looked for, except any that an order of spins or orbitals brings, so the crystal may be unstable against one.", "The hull is built from a list of measured and predicted phases of these elements, in the same method. Most of those were relaxed by a learned potential and then loosely by DFT, which in a few left the potential's cell as it was.", "In our tests the cohesive energies of 22 transition metals missed by 0.4 eV per atom on average, and a compound carries its elements' errors in proportion.", "The formation energy is relative to bcc Rb, bcc Na, fcc Pd (ferromagnetic in r²SCAN, unlike the real metal; the moments lower that metal by about 10 meV per Pd atom) and O₂ molecules.", "Our list of phases has no other structure of this formula, so none was compared.", "Its gap is called direct or indirect in the zone of the magnetic cell, which is twice as large as the crystal's primitive cell and folds its bands.", "r²SCAN can choose the wrong magnetic order, or give one to a crystal that really has none."], "caution": "Some of these results are doubtful; see the notes after them.", "values": {"formation_energy_eV_per_atom": -1.058, "energy_above_hull_meV_per_atom": 86, "cohesive_energy_eV_per_atom": 3.17, "band_gap_eV": 0.38, "gap_is_direct": true, "least_direct_gap_eV": 0.38, "density_g_per_cm3": 3.98, "volume_Å3_per_atom": 18.75, "magnetic_order": "antiferromagnetic", "kind_of_order_is_decided_in_this_method": false, "net_moment_μB_per_formula_unit": 0.0, "dimensions_of_bonding": 3, "is_polar": false, "nearest_neighbours_Å": {"Pd–O": 1.95, "Na–O": 2.26, "Rb–O": 3.01}, "neighbours": {"Rb": "6 O (4 at 3.01 and 2 at 3.57 Å), 6 Na (2 at 3.26 and 4 at 3.45 Å) and 4 Pd at 3.47 Å", "Na": "3 O (1 at 2.26 and 2 at 2.33 Å) [NaO₃ trigonal plane]", "Pd": "2 O at 1.95 Å (180° apart)", "O": "1 Pd at 1.95 Å, 3 Na (1 at 2.26 and 2 at 2.33 Å) and 3 Rb (2 at 3.01 and 1 at 3.57 Å)"}, "shortest_distances_of_other_pairs_Å": {"Na–Pd": 2.99, "Na–Na": 3.53}, "lowest_mixture_of_other_formulas": [{"formula": "Na2O", "space_group": "Fm-3m", "share_of_atoms": 0.5, "formation_energy_eV_per_atom": -1.356, "structure_is_from": "the Materials Project"}, {"formula": "Rb2PdO2", "space_group": "Immm", "share_of_atoms": 0.417, "formation_energy_eV_per_atom": -1.117, "structure_is_by_analogy": true}, {"formula": "Pd", "share_of_atoms": 0.083}], "energy_above_that_mixture_meV_per_atom": 86}, "structure": {"cell": {"a": 5.586, "b": 9.754, "c": 4.131}, "sites": [["Rb", "2a", 0, 0, 0], ["Na", "4g", 0.4423, 0.2186, 0], ["Pd", "2c", 0, 0.5, 0], ["O", "4g", 0.2178, 0.656, 0]], "relaxed_in": "r²SCAN", "before_relaxation": {"source": "a calculated one from the Alexandria database", "space_group": "Pnnm", "cell": {"a": 5.674, "b": 10.175, "c": 4.126}, "sites": [["Rb", "2a", 0, 0, 0], ["Na", "4g", 0.455, 0.2173, 0], ["Pd", "2c", 0, 0.5, 0], ["O", "4g", 0.2135, 0.6533, 0]]}}, "notes_on_the_results": {"notes": ["The lowest orders that were compared lie within 1 meV per magnetic atom of each other, so in this method the crystal would order only below about 10 K, if at all, unless other pairs of spins couple more strongly.", "Through its 3 O, Na shares corners with 6 Na (Na–O–Na 100 to 125°). That count leaves out Rb and Pd.", "The magnetic order is undecided, since the lowest states are too close to rank with confidence.", "The gap depends on the order: in r²SCAN and on the same k-points, another state, with a net moment of 1.0 μB per formula unit, has a gap that is 0.18 eV narrower.", "Without a U, the gap in r²SCAN of a compound with moments on an open d shell can be several times too narrow."]}, "run_times": {"relaxation_and_ground_state": ["The learned potential PET-MAD, first guess at the structure, which DFT may not use (12 atoms): 10 s on 4 vCPUs (AMD EPYC).", "r²SCAN single point, 10 runs: from 13 s (12 atoms, 60 k-points, light settings) to 57 s (24 atoms, 36 k-points, spin-polarised, light settings) on 4 vCPUs (Intel Xeon), summing to 4.6 min.", "r²SCAN single point, 5 runs (spin-polarised): from 5 s (24 atoms, 32 k-points, light settings) to 37 s (24 atoms, 96 k-points) on 16 vCPUs, summing to 1.7 min.", "r²SCAN relaxation (12 atoms, 80 k-points, spin-polarised, 7 steps): 15 s on 16 vCPUs (Intel Xeon).", "r²SCAN single point with band energies, 2 runs (24 atoms, 96 k-points, spin-polarised): 53 s (bands at 26 k-points) and 1.7 min (bands at 79 k-points) on 16 vCPUs (Intel Xeon).", "Together these used 92 vCPU-minutes."]}}